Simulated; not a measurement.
{"formula": "Zr5Ga2Al", "space_group": "I4/mcm", "property": "magnetic ordering temperature, exchange couplings and magnons", "method": {"name": "r²SCAN linear response, with a classical Monte Carlo", "program": "The DFT code and UppASD 6.0.2"}, "notes": ["The spins are turned slightly, with all the electrons free to relax, and the energy is mapped on E = −Σ J e·e over pairs of unit vectors, so a positive J favours parallel spins.", "The Curie–Weiss temperature is much rougher than an ordering temperature, and can have the wrong sign where couplings compete.", "A coupling's neighbours are the number of such pairs that an atom of its first site has, on average.", "An element's sites are numbered as they come in the structure.", "The remaining notes are on the crystal's structure and ground state.", "r²SCAN can give a metal moments that are too large, or that the real one lacks, and can choose the wrong order."], "caution": "Some of these results are doubtful; see the notes after them.", "structure": {"cell": {"a": 7.235, "c": 12.665}, "sites": [["Zr", "4c", 0, 0, 0], ["Zr", "16l", 0.168, 0.668, 0.1499], ["Ga", "8h", 0.3718, 0.8718, 0], ["Al", "4a", 0, 0, 0.25]], "relaxed_in": "r²SCAN", "starting_structure": "a calculated one from the Alexandria database"}, "values": {"curie_temperature_K": 243, "mean_field_temperature_K": 403, "curie_weiss_temperature_K": 403, "model_keeps_the_order": true, "magnon_bandwidth_meV": 539, "mean_spins_with_what_they_induce_μB": {"Zr1": 1.13, "Zr2": 0.68}, "chief_couplings": [{"pair": "Zr2–Zr2", "distance_Å": 3.04, "neighbours": 1, "J_meV": 36.3}, {"pair": "Zr2–Zr2", "distance_Å": 3.44, "neighbours": 1, "J_meV": 5.6}, {"pair": "Zr2–Zr2", "distance_Å": 3.51, "neighbours": 2, "J_meV": -0.7}, {"pair": "Zr2–Zr2", "distance_Å": 3.81, "neighbours": 4, "J_meV": -4.5}, {"pair": "Zr2–Zr2", "distance_Å": 3.81, "neighbours": 1, "J_meV": -2.4}, {"pair": "Zr2–Zr2", "distance_Å": 5.43, "neighbours": 2, "J_meV": 5.7}, {"pair": "Zr1–Zr2", "distance_Å": 3.29, "neighbours": 8, "J_meV": 20.1}, {"pair": "Zr1–Zr2", "distance_Å": 5.19, "neighbours": 8, "J_meV": 2.8}, {"pair": "Zr1–Zr1", "distance_Å": 6.33, "neighbours": 2, "J_meV": -7.2}]}, "ground_state": {"method": "r²SCAN", "program": "dft", "energy_above_hull_meV_per_atom": 53, "magnetic_order": "ferromagnetic"}, "notes_on_the_results": {"notes": ["In this calculation it is a metal. The moment on Al (0.11 μB) counts as induced, and not as a spin. Induced moments are by Hirshfeld's partitioning.", "All of one atom's couplings add up to: Zr1 +178, Zr2 +75.1 meV. The model fades them out between 12 and 24 Å, and each sum is of the faded ones, though the chief couplings are given whole.", "In the model this order is stable against every small turn, so no spiral, canting or other order lies lower.", "Moments this small change their size as they turn, which the model leaves out, so the temperatures may be wrong by a factor of two or more. Couplings that oppose this order cancel 40% of those that favour it. The Monte Carlo's figure is sensitive to errors in that share.", "The magnons are from linear spin-wave theory without anisotropy, and the stiffness D of ħω = Dq² is 364 meV Å², the geometric mean of three principal values that run from 290 to 410. That is an exchange stiffness A of 3.4 pJ/m. But the long waves depend too much on distant couplings for that to be given as a value. The higher magnons would be broadened by the electrons' spin flips. The model holds these small moments at a fixed size, so its magnons may be far off.", "The response is on a k-mesh of 256 points, with a smearing of 0.1 eV.", "A metal's distant couplings converge slowly. In our test on 142 metals of up to 16 atoms, by the force theorem, a k-mesh 1.5 times as fine, with the couplings faded out by 36 Å, changed the mean-field temperature by a median 1%. It changed those stiffnesses and magnon speeds that we would give as values by a median 3%, and one in ten by over 14%, and it reversed the order's stability against small turns in 9 of the metals."]}, "run_times": {"this_property": ["r²SCAN single point (16 atoms, 75 k-points, spin-polarised, light settings): 24 s on 4 vCPUs (Intel Xeon).", "r²SCAN single point with exchange couplings (16 atoms, 256 k-points, spin-polarised): 26 min on 16 vCPUs (Intel Xeon).", "UppASD, classical Heisenberg Monte Carlo temperature scan with the model's ground state and spin waves (10 spins and 8,722 couplings per cell, supercells of some thousands of spins): 6.9 min on 4 vCPUs (AMD EPYC).", "Together these used 7.3 vCPU-hours."]}}